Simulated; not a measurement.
{"formula": "Y2CoPtAl4", "space_group": "Amm2", "property": "electric field gradients and quadrupole couplings", "method": {"name": "r²SCAN", "program": "dft", "known_error": "These runs use's own PAW data, which differ from the ground state's."}, "notes": ["The gradients are for atoms at rest. Vzz is the tensor's principal value of largest size. A coupling is the size of eQVzz/h, for the isotope's tabulated quadrupole moment Q (Stone, IAEA, INDC(NDS)-0833, 2021). A site's number counts its element's sites in the structure's order.", "Spin–orbit coupling is left out, which can move the gradients at and beside Pt. In our tests it moved some heavy elements' by next to nothing, and Bi's in Bi₂Se₃ by over half.", "We haven't compared a gradient at Pt with measurement, so the known error doesn't cover it.", "The remaining notes are on the crystal's structure and ground state.", "r²SCAN puts the magnetic metals Cr, Fe and Co too low in energy beside many of their compounds, so one that has been made can seem unstable, most of all where that element is among its competing phases."], "caution": "Some of these results are doubtful; see the notes after them.", "structure": {"cell": {"a": 7.009, "b": 4.1, "c": 10.301}, "sites": [["Y", "2a", 0, 0, 0], ["Y", "2b", 0.5, 0, 0.1218], ["Co", "2a", 0, 0, 0.2716], ["Pt", "2b", 0.5, 0, 0.8422], ["Al", "4c", 0.1858, 0, 0.7176], ["Al", "4c", 0.2942, 0, 0.3973]], "relaxed_in": "r²SCAN", "starting_structure": "a calculated one from the Open Quantum Materials Database"}, "values": {"sites": {"Y1": {"Vzz_1e21_V_per_m2": -9.01, "asymmetry": 0.77}, "Y2": {"Vzz_1e21_V_per_m2": -9.35, "asymmetry": 0.56}, "Co": {"Vzz_1e21_V_per_m2": -1.66, "asymmetry": 0.19, "isotope": "59Co", "quadrupole_coupling_size_MHz": 16.9, "highest_NQR_line_MHz": 3.6}, "Pt": {"Vzz_1e21_V_per_m2": 8.95, "asymmetry": 0.06, "Vzz_axis": "along a"}, "Al1": {"Vzz_1e21_V_per_m2": 2.65, "asymmetry": 0.11, "isotope": "27Al", "quadrupole_coupling_size_MHz": 9.41, "highest_NQR_line_MHz": 2.81}, "Al2": {"Vzz_1e21_V_per_m2": 2.34, "asymmetry": 0.4, "isotope": "27Al", "quadrupole_coupling_size_MHz": 8.29, "highest_NQR_line_MHz": 2.41}}}, "ground_state": {"method": "r²SCAN", "program": "dft", "energy_above_hull_meV_per_atom": 45, "magnetic_order": "none"}, "notes_on_the_results": {"notes": ["By Löwdin's projections in the DFT code, Pt's d orbitals hold 8.99 electrons, and dxy + dx²−y² − (dxz + dyz)/2 − dz² is +0.03, with z along the axis of Vzz. These counts move charge from anions to cations, so they compare only between sites with like neighbours, and to about 0.03 electron. A positive imbalance makes Vzz more positive, but uneven p orbitals, which aren't counted, often outweigh it.", "The gradient at Pt is what is left of large parts that cancel.", "At Y1, Y2, Co, Al1 and Al2, a coarser mesh of k-points may change the gradient by up to a quarter, or by 0.04 × 10²¹ V/m² where it is small."]}, "run_times": {"this_property": ["r²SCAN single point with electric field gradients (8 atoms, 2,700 k-points): 1.9 min on 4 vCPUs (Intel Xeon).", "r²SCAN single point with electric field gradients on a coarser k-mesh as a check (8 atoms, 1,344 k-points): 94 s on 4 vCPUs (Intel Xeon).", "r²SCAN single point (8 atoms, 600 k-points): 32 s on 4 vCPUs (AMD EPYC).", "Together these used 16 vCPU-minutes."]}}